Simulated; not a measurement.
{"formula": "Be2SeS", "space_group": "P-4m2", "property": "elastic stiffness", "method": {"name": "r²SCAN, from the stresses under strains of about 1% with the atoms relaxed, at 0 K", "program": "dft", "known_error": "In our tests of r²SCAN on semiconductors and insulators without moments, the bulk modulus was typically 6% from the measured one (167 crystals), and the shear modulus 4%, mostly too high (57)."}, "notes": ["The constants are the independent ones, in Voigt's notation, with x along a and y in the plane of a and b.", "The first three moduli are a polycrystal's, as Hill's means of Reuss's and Voigt's bounds, and they give the sound speeds and the Debye temperature. The hydrostatic bulk modulus is a single crystal's, in the limit of zero pressure. The minimum conductivity is Cahill's estimate of what vibrations alone would carry in the same solid fully disordered, at high temperature, and isn't the crystal's.", "An elastically stable crystal can still have unstable vibrations.", "The remaining notes are on the crystal's structure and ground state.", "The gap in r²SCAN is typically 20 to 30% too narrow, by our tests."], "caution": "The crystal's structure or ground state is in some doubt; see the notes after the results.", "structure": {"cell": {"a": 3.547, "c": 5.013}, "sites": [["Be", "2g", 0, 0.5, 0.2634], ["Se", "1a", 0, 0, 0], ["S", "1c", 0.5, 0.5, 0.5]], "relaxed_in": "r²SCAN", "starting_structure": "a calculated one, made by putting other elements into a structure from the Materials Project or the Crystallography Open Database and relaxing it with the learned potential PET-OMat"}, "values": {"bulk_modulus_GPa": 88.0, "shear_modulus_GPa": 63.1, "young_modulus_GPa": 153, "poisson_ratio": 0.21, "elastically_stable": true, "elastic_constants_GPa": {"C11": 182, "C12": 24.6, "C13": 57.5, "C33": 148, "C44": 78.1, "C66": 45.6}, "density_g_per_cm3": 3.4, "hydrostatic_bulk_modulus_GPa": 88.0, "bulk_modulus_bounds_GPa": [88.0, 88.0], "shear_modulus_bounds_GPa": [60.9, 65.3], "universal_anisotropy_index": 0.36, "bulk_over_shear_modulus": 1.4, "young_moduli_along_x_y_z_GPa": [160, 160, 117], "linear_compressibilities_along_x_y_z_per_TPa": [3.77, 3.77, 3.81], "longitudinal_sound_speed_km_per_s": 7.12, "transverse_sound_speed_km_per_s": 4.31, "mean_sound_speed_km_per_s": 4.76, "debye_temperature_K": 565, "minimum_lattice_thermal_conductivity_W_per_m_K": 1.4}, "ground_state": {"method": "r²SCAN", "program": "dft", "energy_above_hull_meV_per_atom": 16, "magnetic_order": "none"}, "notes_on_the_results": {"notes": ["The remaining notes are on the crystal's structure and ground state.", "Another structure of this formula, one from Alexandria in space group I-42d, lies 6 meV per atom below the crystal."]}, "run_times": {"this_property": ["r²SCAN relaxation in a fixed cell for the elastic constants, 4 runs (4 atoms, 256 k-points): from 5 s (2 steps) to 13 s (4 steps) on 4 vCPUs, summing to 31 s."]}}